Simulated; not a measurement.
{"formula": "CuSb", "space_group": "Cmcm", "property": "electric field gradients and quadrupole couplings", "method": {"name": "r²SCAN", "program": "dft", "known_error": "In our tests on 74 crystals, 83 quadrupole couplings of various elements lay typically 10% from the measured ones, and within 25% four times in five, though small ones can be far off."}, "notes": ["The gradients are for atoms at rest. Vzz is the tensor's principal value of largest size. A coupling is the size of eQVzz/h, for the isotope's tabulated quadrupole moment Q (Stone, IAEA, INDC(NDS)-0833, 2021).", "Spin–orbit coupling is left out, which can move the gradients at and beside Sb. In our tests it moved some heavy elements' by next to nothing, and Bi's in Bi₂Se₃ by over half."], "caution": "Some of these results are doubtful; see the notes after them.", "values": {"sites": {"Cu": {"Vzz_1e21_V_per_m2": -1.66, "asymmetry": 0.89, "Vzz_axis": "along b (towards a neighbouring Sb)", "isotope": "63Cu", "quadrupole_coupling_size_MHz": 8.83, "highest_NQR_line_MHz": 4.97}, "Sb": {"Vzz_1e21_V_per_m2": -24.7, "asymmetry": 0.01, "isotope": "121Sb", "quadrupole_coupling_size_MHz": 325, "highest_NQR_line_MHz": 97.5}}}, "structure": {"cell": {"a": 4.747, "b": 7.894, "c": 4.481}, "sites": [["Cu", "4c", 0, 0.0756, 0.25], ["Sb", "4c", 0, 0.7408, 0.25]], "relaxed_in": "r²SCAN", "starting_structure": "a calculated one from the Alexandria database"}, "ground_state": {"method": "r²SCAN", "program": "dft", "energy_above_hull_meV_per_atom": 72, "magnetic_order": "none"}, "notes_on_the_results": {"notes": ["By Löwdin's projections, Cu's d orbitals hold 9.74 electrons, and dxy + dx²−y² − (dxz + dyz)/2 − dz² is −0.01, with z along the axis of Vzz. These counts move charge from anions to cations, so they compare only between sites with like neighbours, and to about 0.03 electron. A positive imbalance makes Vzz more positive, but uneven p orbitals, which aren't counted, often outweigh it.", "At Sb, a coarser mesh of k-points may change the gradient by up to a quarter, or by 0.04 × 10²¹ V/m² where it is small.", "Where the asymmetry is near 1, Vzz's sign and axis say little.", "The remaining notes are on the crystal's structure and ground state.", "Another structure of this formula, one from Alexandria in space group P6_3/mmc, lies 33 meV per atom below the crystal."]}, "run_times": {"this_property": ["r²SCAN single point with electric field gradients, 2 runs (4 atoms): 13 s (5,096 k-points) and 31 s (12,096 k-points) on 16 vCPUs.", "r²SCAN single point (4 atoms, 2,640 k-points): 39 s on 4 vCPUs (Intel Xeon).", "Together these used 14 vCPU-minutes."]}}